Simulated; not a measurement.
{"formula": "Ca2RuH6", "space_group": "Fm-3m", "property": "Bader charges", "method": {"name": "r²SCAN, with Bader's analysis of the density", "program": "our DFT code", "known_error": "In our tests on over 100 crystals, our DFT code's and VASP's mean charges of an element differed by 0.01 e in the median, and by about 0.3 e at most, in perchlorates, where our DFT code's match a calculation with all the electrons."}, "notes": ["A Bader charge is not an oxidation state: in a salt it's usually smaller, and in an alloy it also counts how the atoms share the space.", "Our own script averages the atoms' charges, and gives any maximum of the density on a bond between two like atoms of a non-metal or metalloid to those atoms.", "The remaining notes are on the crystal's structure and ground state.", "The gap in r²SCAN is typically 20 to 30% too narrow, by our tests."], "structure": {"cell": {"a": 7.186}, "sites": [["Ca", "8c", 0.25, 0.25, 0.25], ["Ru", "4a", 0, 0, 0], ["H", "24e", 0.237, 0, 0]], "relaxed_in": "r²SCAN", "starting_structure": "a calculated one from the Materials Project"}, "values": {"mean_charges_e": {"Ca": 1.51, "Ru": -0.03, "H": -0.5}, "mean_basin_volumes_Å3": {"Ca": 13.0, "Ru": 17.1, "H": 8.3}}, "ground_state": {"method": "r²SCAN", "program": "our DFT code", "energy_above_hull_meV_per_atom": 0, "magnetic_order": "none"}, "run_times": {"this_property": ["Our DFT code, r²SCAN single point with Bader charges (9 atoms, 432 k-points): 5 s on 4 vCPUs (AMD EPYC)."]}}